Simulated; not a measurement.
{"formula": "Bi2Te2S", "space_group": "R-3m", "property": "point defect", "of": {"defect": "Sn on Bi's site"}, "method": {"name": "HSE06 supercell at one k-point, with the atoms held where r²SCAN+rVV10 left them after a search in PBEsol, and corrected for its size", "program": "VASP 6.6.1, with our DFT code for the band gap and the permittivities, our DFT code for the step to the valence-band top, and pydefect 0.10.1 for the correction", "known_error": "Twenty donors' levels were 0.13 eV from measured ones on average, but the eight deeper than 0.1 eV were 0.3 off and the worst 1.2. Any check of this hybrid's levels against measurement, here or in the notes, used r²SCAN's step from the supercell's highest filled level to the valence-band top. None was repeated with the hybrid's own step, which is used here. That step is calculated in our DFT code, and is taken to be the same in VASP."}, "notes": ["Charges from +1 to −1 were calculated, in a supercell of 50 atoms whose images lie 11.3 Å apart. There, at one mean-value k-point, away from Γ, VASP relaxed seven defect structures with PBEsol, and then, with r²SCAN+rVV10, the best at each charge that the defect held. A relaxation stops, often at its first step in the second functional, once it is predicted to gain under 4 meV more in the first or 8 meV in the second, and that gain is counted. One that runs out of steps may have up to 50 meV left. The size correction (after Kumagai and Oba) uses a static permittivity of 16 to 84 by axis.", "Only the nearest neighbours are listed, so longer bonds may be left out.", "The remaining notes are on the crystal's structure and ground state.", "The ground state's two gaps alone don't show whether spin–orbit coupling has inverted the bands.", "Without spin–orbit coupling, the gap in r²SCAN+rVV10 of a compound of Pb, Bi or Po can be far wider than the real one, as it is in PbTe and Bi₂Te₃.", "With spin–orbit coupling a gap in r²SCAN+rVV10 is usually too narrow, unless the bands are inverted, so it needn't be nearer the real one than the gap without."], "caution": "The crystal's structure or ground state is in some doubt; see the notes after the results.", "structure": {"cell": {"a": 4.256, "c": 30.538}, "sites": [["Bi", "6c", 0, 0, 0.3901], ["Te", "6c", 0, 0, 0.2185], ["S", "3a", 0, 0, 0]], "relaxed_in": "r²SCAN+rVV10", "starting_structure": "a measured one from the Crystallography Open Database"}, "values": {"host_band_gap_eV": 0.78, "stable_charges": [1, -1], "transition_levels": [{"charges": "+1/-1", "above_valence_band_eV": 0.37, "below_conduction_band_eV": 0.41}]}, "ground_state": {"method": "r²SCAN+rVV10", "program": "our DFT code", "energy_above_hull_meV_per_atom": 0, "magnetic_order": "none"}, "notes_on_the_results": {"notes": ["VASP then ran HSE06 on three of the defect's structures and on the perfect cell, with the atoms held. Those are the states that were stable in r²SCAN or might become so, and the hybrid hasn't tested any other charge. The valence-band top is the perfect cell's highest level, moved by HSE06's own step from its k-point to the true top, and the gap of 0.8 eV is HSE06's by our DFT code. These values leave out spin–orbit coupling, which narrows the ground state's gap by 0.41 eV. The step from the perfect cell's highest filled level to the valence-band top is 0.26 eV, by two HSE06 runs in our DFT code on r²SCAN+rVV10's structures: the perfect supercell at its one k-point, and the crystal's own cell on a k-mesh. Having only one k-point shifts that level, usually downwards through the exact exchange, and counting the step from it cancels that error.", "As the Fermi level rises through the gap, the defect's charge goes from +1 to −1. (+1/−1) lies 0.37 eV above the valence-band top and 0.41 eV below the conduction-band bottom. It takes more than one electron at once (negative U), and there the charge 0 lies 0.12 eV higher.", "Counting from the valence-band top, the study from r²SCAN+rVV10's energies, in the same gap, has (+1/−1) at 0.39 eV.", "At a charge of −1, it has 3 Te at 3.03 to 3.06 Å and 3 S at 3.03 to 3.06 Å, where Bi had 3 S at 3.01 Å and 3 Te at 3.03 Å. At a charge of +1, it has 3 S at 2.66 to 2.69 Å and 3 Te at 2.95 to 2.98 Å, where Bi had 3 S at 3.01 Å and 3 Te at 3.03 Å.", "The remaining notes are on the crystal's structure and ground state.", "Learned potentials relaxed some other structures of this formula and put them higher, and DFT didn't calculate them, so one may still be lower."]}, "run_times": {"this_property": ["Our DFT code, r²SCAN single point, 2 runs (5 atoms): 3 s (64 k-points) and 5 s (338 k-points) on 4 vCPUs (AMD EPYC).", "Our DFT code, r²SCAN single point with band energies, 3 runs (5 atoms): from 3 s (169 k-points, bands at 3 k-points) to 6 s (169 k-points, bands at 88 k-points) on 4 vCPUs, summing to 14 s.", "Our DFT code, HSE06 single point with band energies (5 atoms, 100 k-points, bands at 3 k-points): 28 s on 16 vCPUs (AMD EPYC).", "Our DFT code, r²SCAN DFPT Γ-point phonons, permittivity and Born charges with their ground state (5 atoms, 338 k-points, further k-points of its own for the field's response): 2.3 min on 4 vCPUs (Intel Xeon 6975P-C).", "pydefect, finite-size charge corrections, 8 runs: 2 to 3 s each on 4 vCPUs, summing to 18 s.", "Our DFT code, HSE06 single point of the perfect supercell for the step to the valence-band top (50 atoms, 1 k-point): 14 s on 16 vCPUs (Intel Xeon).", "Our DFT code, HSE06 single point with band edges for the step to the valence-band top (5 atoms, 147 k-points): 9 s on 16 vCPUs (Intel Xeon).", "Its runs, timed or not, include those on the perfect crystal, and the semilocal search for the defect's structures."]}}